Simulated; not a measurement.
{"material": "Zr₂Ni on 6H-SiC(000-1)", "family": "contacts to silicon carbide", "design": {"semiconductor": "6H-SiC", "face": "(000-1)", "contact": "Zr2Ni"}, "name": "Zr₂Ni on 6H-SiC(000-1)", "semiconductor": "6H-SiC", "semiconductor_face": "(000-1)", "contact": "Zr2Ni", "contact_structure": "relaxed from COD 1539772", "contact_space_group": "I4/mcm", "spin": "none, so any magnetic order is left out", "terminating_element": null, "segregated_element": null, "method": "Periodic cells of alternating semiconductor and contact, each with two interfaces and its own orientation of the contact, which takes the strain. The learned potential PET-MAD chose each cell's endings and arrangement. Our DFT code then relaxed all but the semiconductor's middle in r²SCAN (PAW, 480 eV). A barrier joins r²SCAN's Fermi level to the bulk's HSE06 band edges through the electrostatic potential in that middle, with spin–orbit coupling in the valence edge. It is the named face's, and the interface energy is the mean of that face's and the opposite one's. The interface energy is against the bulk semiconductor and the strained contact, whose strain energy is the learned potential's, at the chemical potentials given, which are in the middle of any range that is left free, and against the pure element for any added atoms. That with no reservoir has each cell at the potentials that favour it least, of those that the two crystals allow. A relaxation has settled once its forces are under 0.12 eV/Å and the next step promises under 0.03 eV, or once they are under 0.35 eV/Å and two steps have gained under 0.03 eV.", "check_against_measurements": {"summary": "This method failed its comparison with measurements on such contacts. Against 8 published barriers of cleanly laid or reacted contacts on bare 6H-SiC, it was 0.39 eV off (root mean square), and 0.18 eV too high on average. Seven more, on oxygen-covered 3C-SiC, were 0.71 eV too low. Over all 15, the difference between two contacts was 0.51 eV off, which is worse than the 0.41 eV of predicting none, and had the right sign in only 12 of 23 pairs that differ by 0.2 eV or more. Most compounds, and interface energies, are unchecked. The calculated gaps are 0.11 to 0.14 eV under the measured ones in Hara's thesis (Kyoto University). So these values are this method's, and aren't known to be a real contact's.", "properties": {}}, "notes": ["with one cell, the barrier is that of the arrangement found, and another search could give a different one", "on this polar face the barrier is rough, as the potential's slope in the semiconductor's middle is followed in a straight line to the face", "every interface is clean and at 0 K; the search lets the outer 3 to 4 Å of each crystal mix, which for a reactive metal can take up most or all of the contact, as that may be only 11 Å thick", "the search is short and can miss the lowest arrangement, and the barriers have no image lowering or band bending", "the k-mesh is shifted to leave out the zone's centre, so states at a band's very edge aren't sampled; a negative barrier means that the Fermi level lies in the band, and its size is rough", "VASP supplied the band edges' small steps from the k-mesh to the true extrema, and the spin–orbit shift", "the search could add or remove outer atoms, so the element that meets the contact needn't be the one that usually ends this face"], "electron_barrier_eV": 1.87, "hole_barrier_eV": 1.04, "hse06_band_gap_eV": 2.91, "interface_energy_J_per_m2": 0.26, "interface_energy_with_no_reservoir_J_per_m2": 0.65, "values_are": "means over the cells", "cells_without_a_result": 0, "barrier_standard_error_eV": 0.27, "barrier_standard_error_is": "from the 0.27 eV by which such a contact's cells usually scatter", "chemical_potentials_against_the_elements_eV": {"Si": -0.36, "C": -0.36, "Zr": -0.23, "Ni": -0.47}, "cells": [{"contact_face": "(110)", "contact_strains_percent": [1.6, 0.9], "area_angstrom2": 24.6, "formula": "C24Ni7Si26Zr12", "electron_barrier_eV": 1.87, "hole_barrier_eV": 1.04, "interface_energy_J_per_m2": 0.26, "rough_electron_barrier_at_the_opposite_face_eV": 0.77, "k_mesh": [6, 6, 1], "largest_force_eV_per_angstrom": 0.09, "relaxation_settled": true, "thickest_mixed_layer_angstrom": 0.0, "contact_atoms": 19, "contact_atoms_over_3.6_angstrom_from_the_semiconductors": 12, "structure_from_the_learned_potential": {"lattice_angstrom": [[4.615, 2.664, 0.0], [-4.615, 2.664, 0.0], [2.303, 0.438, 35.463]], "species": ["Zr", "Zr", "Zr", "Ni", "Si", "Si", "Si", "C", "C", "C", "Si", "Si", "Si", "C", "C", "C", "Si", "Si", "Si", "C", "C", "C", "Si", "Si", "Si", "C", "C", "C", "Si", "Si", "Si", "C", "C", "C", "Si", "Si", "Si", "C", "C", "C", "Si", "Si", "Si", "C", "C", "C", "Si", "Si", "Si", "C", "C", "C", "Si", "Si", "Zr", "Ni", "Ni", "Zr", "Zr", "Zr", "Zr", "Ni", "Ni", "Zr", "Zr", "Zr", "Zr", "Ni", "Ni"], "cartesian_positions_angstrom": [[-3.074, 3.553, -14.275], [-0.003, 3.556, -12.619], [-1.537, 0.897, -12.62], [-3.08, 3.563, -11.849], [-3.076, 1.792, -10.374], [-1.55, 4.434, -10.371], [0.013, 1.771, -10.372], [3.077, 3.554, -9.795], [0.001, 3.555, -9.794], [-3.076, 3.554, -9.689], [3.077, 3.554, -7.877], [0.0, 3.555, -7.877], [-3.076, 3.554, -7.839], [-0.006, 5.327, -7.257], [-1.531, 2.662, -7.257], [1.539, 2.673, -7.257], [-1.534, 2.664, -5.35], [-0.003, -0.002, -5.35], [1.54, 2.67, -5.349], [1.538, 0.889, -4.731], [-1.537, 0.889, -4.724], [0.001, 3.553, -4.724], [1.538, 0.888, -2.831], [-1.538, 0.888, -2.831], [0.0, 3.553, -2.831], [0.0, 1.776, -2.204], [1.538, 4.441, -2.204], [-1.538, 4.441, -2.204], [0.0, 1.776, -0.317], [1.538, 4.441, -0.317], [-1.538, 4.441, -0.317], [-1.538, 2.664, 0.307], [0.0, 0.0, 0.307], [1.538, 2.664, 0.307], [-1.538, 2.664, 2.2], [0.0, 0.0, 2.2], [1.538, 2.664, 2.2], [0.0, 1.776, 2.831], [1.538, 4.441, 2.831], [-1.538, 4.441, 2.831], [-0.001, 1.772, 4.72], [1.54, 4.441, 4.72], [-1.54, 4.44, 4.722], [1.536, 0.888, 5.354], [-1.542, 0.886, 5.354], [0.004, 3.548, 5.336], [0.033, 3.53, 7.223], [3.051, 3.536, 7.253], [1.537, 0.914, 7.253], [-1.531, 2.668, 7.826], [-0.002, 5.315, 7.825], [1.538, 2.661, 7.911], [-0.114, 5.132, 9.687], [-1.426, 2.861, 9.688], [1.534, 2.665, 10.218], [-0.769, 1.331, 11.194], [-3.076, 2.657, 11.194], [-0.775, 3.998, 12.115], [2.297, 3.985, 13.61], [0.77, 1.341, 13.611], [-0.771, 3.994, 15.152], [-3.077, 2.661, 15.896], [-0.769, 1.328, 15.897], [1.534, 2.659, 16.683], [-1.536, 2.672, 18.186], [4.608, 2.653, 18.186], [1.537, 2.658, 19.713], [-0.77, 1.326, 20.548], [-3.073, 2.661, 20.548]]}, "structure_relaxed_in_r2scan": {"lattice_angstrom": [[4.615, 2.664, 0.0], [-4.615, 2.664, 0.0], [2.3, 0.433, 35.406]], "species": ["Zr", "Zr", "Zr", "Ni", "Si", "Si", "Si", "C", "C", "C", "Si", "Si", "Si", "C", "C", "C", "Si", "Si", "Si", "C", "C", "C", "Si", "Si", "Si", "C", "C", "C", "Si", "Si", "Si", "C", "C", "C", "Si", "Si", "Si", "C", "C", "C", "Si", "Si", "Si", "C", "C", "C", "Si", "Si", "Si", "C", "C", "C", "Si", "Si", "Zr", "Ni", "Ni", "Zr", "Zr", "Zr", "Zr", "Ni", "Ni", "Zr", "Zr", "Zr", "Zr", "Ni", "Ni"], "cartesian_positions_angstrom": [[-3.076, 3.557, -14.264], [-0.008, 3.551, -12.618], [-1.536, 0.897, -12.621], [-3.069, 3.549, -11.854], [-3.077, 1.789, -10.391], [-1.551, 4.436, -10.388], [0.012, 1.771, -10.393], [3.077, 3.555, -9.79], [-0.001, 3.554, -9.79], [-3.077, 3.553, -9.688], [3.077, 3.555, -7.884], [-0.0, 3.554, -7.884], [-3.077, 3.554, -7.848], [-0.006, 5.327, -7.252], [-1.532, 2.663, -7.252], [1.538, 2.674, -7.252], [-1.534, 2.663, -5.354], [-0.004, -0.002, -5.354], [1.538, 2.669, -5.354], [1.538, 0.888, -4.729], [-1.538, 0.889, -4.722], [0.0, 3.553, -4.722], [1.538, 0.888, -2.831], [-1.538, 0.888, -2.831], [0.0, 3.553, -2.831], [0.0, 1.776, -2.204], [1.538, 4.441, -2.204], [-1.538, 4.441, -2.204], [0.0, 1.776, -0.317], [1.538, 4.441, -0.317], [-1.538, 4.441, -0.317], [-1.538, 2.664, 0.307], [0.0, 0.0, 0.307], [1.538, 2.664, 0.307], [-1.538, 2.664, 2.2], [0.0, 0.0, 2.2], [1.538, 2.664, 2.2], [0.0, 1.776, 2.831], [1.538, 4.441, 2.831], [-1.538, 4.441, 2.831], [-0.0, 1.773, 4.726], [1.54, 4.442, 4.726], [-1.539, 4.441, 4.729], [1.536, 0.889, 5.353], [-1.54, 0.888, 5.353], [0.004, 3.55, 5.335], [0.031, 3.535, 7.224], [3.056, 3.54, 7.259], [1.539, 0.912, 7.259], [-1.527, 2.674, 7.829], [-0.003, 5.315, 7.83], [1.538, 2.665, 7.915], [-0.096, 5.159, 9.692], [-1.436, 2.829, 9.691], [1.538, 2.664, 10.246], [-0.768, 1.331, 11.224], [-3.076, 2.662, 11.22], [-0.77, 3.995, 12.116], [2.303, 3.999, 13.594], [0.772, 1.327, 13.592], [-0.77, 3.993, 15.138], [-3.076, 2.664, 15.894], [-0.77, 1.329, 15.883], [1.539, 2.664, 16.656], [-1.516, 2.68, 18.157], [4.596, 2.644, 18.156], [1.531, 2.662, 19.686], [-0.772, 1.333, 20.503], [-3.088, 2.652, 20.501]]}}], "notes_on_the_results": {"notes": ["the search could add or remove atoms at the chemical potentials given, as if from a reservoir, and the interface energy includes what that gained; had the two crystals been their only source, with pure elements left over, the same cells would give 0.65 J/m², or less if those elements reacted in turn"]}, "run_times": ["structure search with the learned potential PET-MAD, 3 runs (69 to 144 atoms): 416 to 748 s each on 16 vCPUs (AMD EPYC).", "r²SCAN relaxation in our DFT code (69 atoms): 89 s on 16 vCPUs (AMD EPYC).", "r²SCAN single point in our DFT code (69 atoms): 125 s on 16 vCPUs (AMD EPYC)."]}